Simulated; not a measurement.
{"formula": "Ni2RhCu2", "space_group": "C2/m", "property": "Bader charges", "method": {"name": "r²SCAN, with Bader's analysis of the density", "program": "our DFT code", "known_error": "In our tests on over 100 crystals, our DFT code's and VASP's mean charges of an element differed by 0.01 e in the median, and by about 0.3 e at most, in perchlorates, where our DFT code's match a calculation with all the electrons."}, "notes": ["A Bader charge is not an oxidation state: in a salt it's usually smaller, and in an alloy it also counts how the atoms share the space.", "Our own script averages the atoms' charges, and gives any maximum of the density on a bond between two like atoms of a non-metal or metalloid to those atoms.", "Electrons between the atoms, as in an electride, count as an atom's unless the density has a maximum there.", "The remaining notes are on the crystal's structure and ground state.", "r²SCAN can give a metal moments that are too large, or that the real one lacks, and can choose the wrong order."], "values": {"mean_charges_e": {"Ni": 0.07, "Rh": -0.33, "Cu": 0.09}, "mean_basin_volumes_Å3": {"Ni": 10.9, "Rh": 14.9, "Cu": 10.8}}, "structure": {"cell": {"a": 8.069, "b": 3.573, "c": 5.717, "beta": 135.07}, "sites": [["Ni", "4i", 0.397, 0, 0.1986], ["Rh", "2a", 0, 0, 0], ["Cu", "4i", 0.1952, 0, 0.5967]], "relaxed_in": "r²SCAN", "starting_structure": "a calculated one from the Alexandria database"}, "ground_state": {"method": "r²SCAN", "program": "our DFT code", "energy_above_hull_meV_per_atom": 62, "magnetic_order": "ferromagnetic"}, "run_times": {"this_property": ["Our DFT code, r²SCAN single point with Bader charges (5 atoms, 1,620 k-points, spin-polarised): 50 s on 16 vCPUs (AMD EPYC)."]}}